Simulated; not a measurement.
{"formula": "Mg7NiO8", "space_group": "P4/mmm", "property": "quasiparticle band gap", "method": {"name": "G₀W₀ from r²SCAN, without phonons or spin–orbit coupling, but for the values that name the coupling", "program": "VASP 6.6.1", "known_error": "In our tests on 16 magnetic insulators of 3d metals, G₀W₀ from r²SCAN missed the measured gap, mostly an optical one, by 0.35 eV on average and by 1.1 at worst, and was usually too narrow."}, "notes": ["The d orbitals of Ni are filled as in the ground state, but neither r²SCAN nor G₀W₀ has a U.", "In our tests from r²SCAN on three crystals with straight Ni–O–Ni or Ni–F–Ni links, finding the basis's effect with parallel spins left the gap 0.2 to 0.35 eV too narrow.", "Excitations within a partly filled d shell can absorb light far below this gap.", "VASP gives the quasiparticle levels, in the ground state's magnetic order, and our own scripts extrapolate them in k-points and basis and interpolate them between k-points.", "The remaining notes are on the crystal's structure and ground state.", "r²SCAN+U can choose the wrong magnetic order, or give one to a crystal that really has none."], "values": {"band_gap_eV": 5.0, "gap_type": null, "least_direct_gap_eV": null, "numerical_error_eV": 0.24, "band_gap_with_spin_orbit_eV": 5.0, "band_gap_in_r²SCAN_eV": 3.1, "quasiparticle_weight_at_valence_top": 0.69, "quasiparticle_weight_at_conduction_bottom": 0.67}, "structure": {"cell": {"a": 4.203, "c": 8.399}, "sites": [["Mg", "1a", 0, 0, 0], ["Mg", "1b", 0, 0, 0.5], ["Mg", "1c", 0.5, 0.5, 0], ["Mg", "4i", 0, 0.5, 0.2513], ["Ni", "1d", 0.5, 0.5, 0.5], ["O", "2e", 0, 0.5, 0.5], ["O", "2f", 0, 0.5, 0], ["O", "2g", 0, 0, 0.2508], ["O", "2h", 0.5, 0.5, 0.2491]], "relaxed_in": "r²SCAN+U (U = 2.4 eV on Ni)", "starting_structure": "a calculated one, made by putting other elements into a structure from the Materials Project or the Crystallography Open Database and relaxing it with the learned potential PET-OMat"}, "ground_state": {"method": "r²SCAN+U", "program": "our DFT code", "energy_above_hull_meV_per_atom": 1, "band_gap_eV": 4.09, "magnetic_order": "antiferromagnetic"}, "notes_on_the_results": {"notes": ["Whether the gap is direct is left open, since the calculated cell, of 32 atoms, is nearly 16 copies of a smaller one, whose bands it folds together.", "By their charge within the atoms' spheres, at the nearest k-points that were calculated, the states at the top are 74% Ni d and 18% O p, and those at the bottom 78% Ni d. In these runs r²SCAN's own gap is 3.10 eV, and these two states lie 3.23 eV apart in it. The electrons' permittivity ε∞, in the RPA on r²SCAN's orbitals, is 3.2 on the finest mesh. The quasiparticles' weights Z are 0.69 at the top and 0.67 at the bottom.", "Convergence: meshes of 2, 8 and 18 k-points, with the screening and the empty bands cut off at 100 eV, put the two edge states 5.48 eV apart. Extrapolating the mesh changes that by −0.02 eV, and extrapolating the basis by −0.46 eV. These steps are numerical, and only their sum is G₀W₀'s gap. The basis's effect was found on a coarse mesh, in the chemical cell with parallel spins, with cutoffs of up to 370 eV, and carried to these states by a fit on their orbitals. The gap's numerical error is about ±0.24 eV, mostly from the basis.", "With spin–orbit coupling and the spins along c, the gap is 5.00 eV. The shifts are those of like states in self-consistent r²SCAN+U, at the edges' k-points and others near them in energy. That run has a U of 4 eV, starts from the collinear filling of the d orbitals, and tries no other."]}, "run_times": {"this_property": ["Our DFT code, r²SCAN+U single point with band energies (32 atoms, 150 k-points, bands at 4 k-points, spin-polarised): 14 s on 16 vCPUs (AMD EPYC)."]}}